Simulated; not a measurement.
{"formula": "C24H28B2N4Ni", "space_group": "P-1", "property": "Bader charges", "method": {"name": "r²SCAN+rVV10, with Bader's analysis of the density", "program": "our DFT code", "known_error": "In our tests on over 100 crystals, our DFT code's and VASP's mean charges of an element differed by 0.01 e in the median, and by about 0.3 e at most, in perchlorates, where our DFT code's match a calculation with all the electrons."}, "notes": ["Sites are numbered by element in the order of the structure's list, and are given only where an element's atoms differ by 0.05 e or more.", "A Bader charge is not an oxidation state: in a salt it's usually smaller, and in an alloy it also counts how the atoms share the space.", "Our own script averages the atoms' charges, and gives any maximum of the density on a bond between two like atoms of a non-metal or metalloid to those atoms.", "The remaining notes are on the crystal's structure and ground state.", "In a crystal of molecules, the gap in r²SCAN+rVV10 was typically 35 to 45% narrower than by G₀W₀ in our tests."], "structure": {"cell": {"a": 7.461, "b": 8.663, "c": 9.251, "alpha": 115.77, "beta": 96.73, "gamma": 94.29}, "sites": [["N", "2i", 0.104, 0.1269, 0.2212], ["N", "2i", 0.2056, 0.8828, 0.9624], ["H", "2i", 0.0821, 0.3981, 0.9324], ["H", "2i", 0.0672, 0.3599, 0.2179], ["H", "2i", 0.1343, 0.2109, 0.9499], ["H", "2i", 0.1465, 0.2248, 0.7674], ["H", "2i", 0.1604, 0.7654, 0.4183], ["H", "2i", 0.2131, 0.5395, 0.5055], ["H", "2i", 0.2332, 0.6064, 0.2491], ["H", "2i", 0.2451, 0.9437, 0.7746], ["H", "2i", 0.2855, 0.0664, 0.5362], ["H", "2i", 0.3215, 0.388, 0.6704], ["H", "2i", 0.3802, 0.7997, 0.3756], ["H", "2i", 0.3921, 0.3756, 0.1319], ["H", "2i", 0.4463, 0.6463, 0.0944], ["H", "2i", 0.5075, 0.7804, 0.7049], ["Ni", "1a", 0, 0, 0], ["B", "2i", 0.1474, 0.8292, 0.2055], ["C", "2i", 0.0672, 0.2564, 0.8663], ["C", "2i", 0.12, 0.3008, 0.2929], ["C", "2i", 0.1627, 0.0387, 0.3041], ["C", "2i", 0.1999, 0.3998, 0.4535], ["C", "2i", 0.2398, 0.1354, 0.4683], ["C", "2i", 0.2376, 0.7467, 0.3192], ["C", "2i", 0.2567, 0.8039, 0.0562], ["C", "2i", 0.2601, 0.3147, 0.5433], ["C", "2i", 0.2944, 0.8748, 0.8414], ["C", "2i", 0.4039, 0.71, 0.0206], ["C", "2i", 0.4399, 0.7837, 0.8034], ["C", "2i", 0.4947, 0.6982, 0.8946]], "relaxed_in": "r²SCAN+rVV10", "starting_structure": "a measured one from the Crystallography Open Database"}, "values": {"mean_charges_e": {"N": -1.31, "H": 0.03, "Ni": 0.97, "B": 1.99, "C": -0.02}, "charges_of_unlike_sites_e": {"H1": -0.02, "H2": 0.08, "H3": -0.05, "H4": -0.02, "H5": -0.03, "H6": 0.08, "H7": -0.04, "H8": 0.08, "H9": 0.06, "H10": 0.07, "H11": -0.04, "H12": 0.06, "H13": 0.05, "H14": 0.08, "C1": -0.55, "C2": 0.49, "C3": 0.07, "C4": -0.02, "C5": -0.04, "C6": -0.57, "C7": 0.07, "C8": -0.05, "C9": 0.5, "C10": -0.04, "C11": -0.02, "C12": -0.05}, "mean_basin_volumes_Å3": {"N": 11.2, "H": 6.9, "Ni": 10.1, "B": 2.3, "C": 11.1}}, "ground_state": {"method": "r²SCAN+rVV10", "program": "our DFT code", "energy_above_hull_meV_per_atom": 212, "magnetic_order": "none"}, "notes_on_the_results": {"notes": ["The remaining notes are on the crystal's structure and ground state.", "Its volume ends 7% smaller than in the measured structure from which it began. The calculation leaves out thermal and zero-point expansion."]}, "run_times": {"this_property": ["Our DFT code, r²SCAN+rVV10 single point with Bader charges (59 atoms, 96 k-points): 44 s on 16 vCPUs (AMD EPYC)."]}}